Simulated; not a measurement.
{"formula": "BaNiAs", "space_group": "P2_13", "property": "Bader charges", "method": {"name": "r²SCAN, with Bader's analysis of the density", "program": "our DFT code", "known_error": "In our tests on over 100 crystals, our DFT code's and VASP's mean charges of an element differed by 0.01 e in the median, and by about 0.3 e at most, in perchlorates, where our DFT code's match a calculation with all the electrons."}, "notes": ["A Bader charge is not an oxidation state: in a salt it's usually smaller, and in an alloy it also counts how the atoms share the space.", "Our own script averages the atoms' charges, and gives any maximum of the density on a bond between two like atoms of a non-metal or metalloid to those atoms.", "Electrons between the atoms, as in an electride, count as an atom's unless the density has a maximum there."], "structure": {"cell": {"a": 6.534}, "sites": [["Ba", "4a", 0.1272, 0.1272, 0.1272], ["Ni", "4a", 0.3988, 0.3988, 0.3988], ["As", "4a", 0.8404, 0.8404, 0.8404]], "relaxed_in": "r²SCAN", "starting_structure": "a calculated one from the Alexandria database"}, "values": {"mean_charges_e": {"Ba": 1.22, "Ni": -0.24, "As": -0.99}, "mean_basin_volumes_Å3": {"Ba": 26.5, "Ni": 17.3, "As": 26.0}}, "ground_state": {"method": "r²SCAN", "program": "our DFT code", "energy_above_hull_meV_per_atom": 45, "magnetic_order": "none"}, "run_times": {"this_property": ["Our DFT code, r²SCAN single point with Bader charges (12 atoms, 432 k-points): 66 s on 4 vCPUs (AMD EPYC)."]}}